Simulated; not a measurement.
{"formula": "TaSbF10", "space_group": "P-1", "property": "electric field gradients and quadrupole couplings", "method": {"name": "r²SCAN+rVV10", "program": "dft", "known_error": "In our tests on 74 crystals, 83 quadrupole couplings of various elements lay typically 10% from the measured ones, and within 25% four times in five, though small ones can be far off."}, "notes": ["The gradients are for atoms at rest. Vzz is the tensor's principal value of largest size. A coupling is the size of eQVzz/h, for the isotope's tabulated quadrupole moment Q (Stone, IAEA, INDC(NDS)-0833, 2021). A site's number counts its element's sites in the structure's order.", "Spin–orbit coupling is left out, which can move the gradients at and beside Ta and Sb. In our tests it moved some heavy elements' by next to nothing, and Bi's in Bi₂Se₃ by over half.", "The remaining notes are on the crystal's structure and ground state.", "The gap of a halide in r²SCAN+rVV10 is typically 25 to 35% too narrow, by our tests."], "caution": "The crystal's structure or ground state is in some doubt; see the notes after the results.", "values": {"sites": {"Ta": {"Vzz_1e21_V_per_m2": -33.5, "asymmetry": 0.41, "isotope": "181Ta", "quadrupole_coupling_size_MHz": 2565, "highest_NQR_line_MHz": 540}, "Sb": {"Vzz_1e21_V_per_m2": -10.6, "asymmetry": 0.75, "Vzz_axis": "towards a neighbouring F", "isotope": "121Sb", "quadrupole_coupling_size_MHz": 139, "highest_NQR_line_MHz": 38.3}, "F1": {"Vzz_1e21_V_per_m2": 4.18, "asymmetry": 0.34}, "F2": {"Vzz_1e21_V_per_m2": 5.7, "asymmetry": 0.3}, "F3": {"Vzz_1e21_V_per_m2": 5.55, "asymmetry": 0.33}, "F4": {"Vzz_1e21_V_per_m2": 16.6, "asymmetry": 0.17}, "F5": {"Vzz_1e21_V_per_m2": 17.0, "asymmetry": 0.05}, "F6": {"Vzz_1e21_V_per_m2": 17.2, "asymmetry": 0.05}, "F7": {"Vzz_1e21_V_per_m2": 16.8, "asymmetry": 0.17}, "F8": {"Vzz_1e21_V_per_m2": 17.7, "asymmetry": 0.02}, "F9": {"Vzz_1e21_V_per_m2": 18.2, "asymmetry": 0.02}, "F10": {"Vzz_1e21_V_per_m2": 4.27, "asymmetry": 0.26}}}, "structure": {"cell": {"a": 5.563, "b": 7.283, "c": 9.018, "alpha": 86.27, "beta": 72.08, "gamma": 79.37}, "sites": [["Ta", "2i", 0.1703, 0.3708, 0.2168], ["Sb", "2i", 0.4792, 0.2258, 0.6756], ["F", "2i", 0.0158, 0.7821, 0.8334], ["F", "2i", 0.0785, 0.3318, 0.4304], ["F", "2i", 0.2181, 0.5311, 0.0445], ["F", "2i", 0.1726, 0.4281, 0.7135], ["F", "2i", 0.2182, 0.9443, 0.3483], ["F", "2i", 0.283, 0.0619, 0.6421], ["F", "2i", 0.3485, 0.5751, 0.2842], ["F", "2i", 0.3743, 0.1916, 0.8914], ["F", "2i", 0.4326, 0.6917, 0.5305], ["F", "2i", 0.4838, 0.2207, 0.166]], "relaxed_in": "r²SCAN+rVV10", "starting_structure": "a guess, made by putting other elements into another crystal's structure, and relaxing or resizing it with learned potentials"}, "ground_state": {"method": "r²SCAN+rVV10", "program": "dft", "energy_above_hull_meV_per_atom": 2, "magnetic_order": "none"}, "notes_on_the_results": {"notes": ["By Löwdin's projections, Sb's p orbital along the axis of Vzz holds 0.48 electrons, and the two across it 0.48 each on average. These counts move charge from anions to cations, so they compare only between sites with like neighbours, and to about 0.03 electron. In our tests an imbalance of under 0.2 electron followed the gradient poorly.", "The remaining notes are on the crystal's structure and ground state.", "The crystal's relaxation moved far from the starting structure."]}, "run_times": {"this_property": ["r²SCAN+rVV10 single point with electric field gradients (24 atoms, 120 k-points): 21 s on 16 vCPUs (AMD EPYC).", "r²SCAN+rVV10 single point (24 atoms, 120 k-points): 33 s on 16 vCPUs (AMD EPYC).", "Together these used 14 vCPU-minutes."]}}